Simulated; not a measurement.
{"formula": "LiScGe2O6", "space_group": "P2_1/c", "property": "large polarons", "method": {"name": "r²SCAN, by Fröhlich's model and Feynman's solution of it, from the band masses, the Born charges and the vibrations at Γ", "program": "dft", "known_error": "In our tests on six simple semiconductors and halides, the electrons' coupling lay within 20% of the value that follows from measurements in five (listed by Devreese, arXiv:cond-mat/0004497) and was half of it in CuCl (whose measured phonon we took from memory), and holes, edges of d or f bands and compounds of Pb, Bi or Po weren't tested."}, "notes": ["Masses are in electron masses, at the polar phonons' energy from each band edge, and α is the Fröhlich coupling. The model leaves out short-range forces, which can trap a carrier whatever its α.", "The remaining notes are on the crystal's structure and ground state.", "The gap in r²SCAN is typically 20 to 30% too narrow, by our tests."], "structure": {"cell": {"a": 9.695, "b": 9.108, "c": 5.457, "beta": 102.73}, "sites": [["Li", "4e", 0.2467, 0.0037, 0.4675], ["Sc", "4e", 0.2486, 0.647, 0.4673], ["Ge", "4e", 0.0544, 0.1635, 0.8099], ["Ge", "4e", 0.4498, 0.1613, 0.249], ["O", "4e", 0.1089, 0.1898, 0.1397], ["O", "4e", 0.1336, 0.0052, 0.7383], ["O", "4e", 0.1319, 0.6675, 0.7531], ["O", "4e", 0.365, 0.6699, 0.1847], ["O", "4e", 0.3798, 0.2125, 0.509], ["O", "4e", 0.381, 0.5121, 0.6906]], "relaxed_in": "r²SCAN", "starting_structure": "a calculated one from the Materials Project"}, "values": {"electron_frohlich_coupling": 2.06, "electron_polaron_binding_meV": 154, "electron_polaron_mass_m_e": 0.79, "hole_frohlich_coupling": null, "hole_polaron_binding_meV": null, "hole_polaron_mass_m_e": null, "mean_longitudinal_polar_phonon_meV": 73}, "ground_state": {"method": "r²SCAN", "program": "dft", "energy_above_hull_meV_per_atom": 1, "magnetic_order": "none"}, "notes_on_the_results": {"notes": ["ε∞ is 3.35 and ε₀ is 10.2, and 1/ε∞ − 1/ε₀, as a mean over directions, is 0.201. The longitudinal polar modes that screen most lie between 38 and 114 meV.", "Electrons, at Γ: the conductivity mass is 0.53, and α uses ⟨√m⟩² = 0.53. Summed over the polar modes, α is 2.06, and with a mean phonon of 73 meV the length √(ħ/2mω) is 9.9 Å. The polaron is bound by 154 meV, and its mass is 0.79.", "Holes, at Γ: the conductivity mass is 3.9, and α uses ⟨√m⟩² = 6.5, over 2 bands. Summed over the polar modes, α is 7.20, and with a mean phonon of 73 meV the length √(ħ/2mω) is 2.8 Å. The polaron is bound by 610 meV, and its mass is 55. The bands' mixing, which is left out, would make the polaron heavier. By direction and band, the masses run from about 2.4 to 160 or more, so one mass stands for them only roughly. The polaron's binding and mass are unsure, since so strongly coupled a carrier may well trap itself and hop, which a large polaron's model doesn't describe. None of these numbers for the holes counts as a value, since in some directions their band turns back short of the energy at which its mass is fitted, which can make the conductivity mass several times too light."]}, "run_times": {"this_property": ["r²SCAN DFPT Γ-point phonons, permittivity and Born charges with their ground state (40 atoms, 24 k-points, further k-points of its own for the field's response): 2.6 min on 16 vCPUs (Intel Xeon).", "r²SCAN single point with band energies (40 atoms, 24 k-points, bands at 105 k-points): 42 s on 16 vCPUs (Intel Xeon).", "Together these used 53 vCPU-minutes."]}}